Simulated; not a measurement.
{"formula": "SrAg2(CO3)2", "space_group": "P-3", "property": "electric field gradients and quadrupole couplings", "method": {"name": "r²SCAN+rVV10", "program": "dft", "known_error": "In our tests on 74 crystals, 83 quadrupole couplings of various elements lay typically 10% from the measured ones, and within 25% four times in five, though small ones can be far off."}, "notes": ["The gradients are for atoms at rest. Vzz is the tensor's principal value of largest size. A coupling is the size of eQVzz/h, for the isotope's tabulated quadrupole moment Q (Stone, IAEA, INDC(NDS)-0833, 2021).", "The remaining notes are on the crystal's structure and ground state.", "r²SCAN+rVV10 puts Cu's and Ag's filled d levels too high, so such a compound's gap is typically 0.8 to 1.5 eV too narrow, and can close."], "structure": {"cell": {"a": 5.446, "c": 5.938}, "sites": [["Ag", "2d", "1/3", "2/3", 0.2873], ["Sr", "1a", 0, 0, 0], ["C", "2d", "1/3", "2/3", 0.7571], ["O", "6g", 0.118, 0.4136, 0.7572]], "relaxed_in": "r²SCAN+rVV10", "starting_structure": "a calculated one from the Alexandria database"}, "values": {"sites": {"Ag": {"Vzz_1e21_V_per_m2": 16.7, "asymmetry": 0.0}, "Sr": {"Vzz_1e21_V_per_m2": -1.16, "asymmetry": 0.0, "isotope": "87Sr", "quadrupole_coupling_size_MHz": 8.54, "highest_NQR_line_MHz": 1.42}, "C": {"Vzz_1e21_V_per_m2": 3.0, "asymmetry": 0.0}, "O": {"Vzz_1e21_V_per_m2": 12.1, "asymmetry": 0.7, "Vzz_axis": "at right angles to c (towards a neighbouring C)", "isotope": "17O", "quadrupole_coupling_size_MHz": 7.51, "highest_NQR_line_MHz": 2.09}}}, "ground_state": {"method": "r²SCAN+rVV10", "program": "dft", "energy_above_hull_meV_per_atom": 102, "magnetic_order": "none"}, "notes_on_the_results": {"notes": ["By Löwdin's projections, O's p orbital along the axis of Vzz holds 1.43 electrons, and the two across it 1.73 each on average. These counts move charge from anions to cations, so they compare only between sites with like neighbours, and to about 0.03 electron. In our tests such counts followed large changes of a gradient, but not always those of about 10%."]}, "run_times": {"this_property": ["r²SCAN+rVV10 single point with electric field gradients (11 atoms, 324 k-points): 14 s on 4 vCPUs (AMD EPYC).", "r²SCAN+rVV10 single point (11 atoms, 324 k-points): 19 s on 4 vCPUs (AMD EPYC).", "Together these used 2.2 vCPU-minutes."]}}